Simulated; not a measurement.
{"formula": "GaTi8N4", "space_group": "I4/m", "property": "relaxed structure and formation energy", "method": {"name": "r²SCAN", "program": "dft", "known_error": "On compounds other than oxides and halides in our tests, it missed measured formation enthalpies by 0.06 eV per atom and volumes by 1.6% on average. Its competing phases and elements may have used any of our builds. Put on one zero, their energies agreed within 0.13 meV per atom in nine of ten, but about one magnetic run in fifty ended in another state."}, "notes": ["The hull is built from a list of measured and predicted phases of these elements, in the same method. Most of those were relaxed by a learned potential and then loosely by DFT, which in a few left the potential's cell as it was.", "In our tests the cohesive energies of 22 transition metals missed by 0.4 eV per atom on average, and a compound carries its elements' errors in proportion.", "The states at the Fermi level are averaged over about 0.1 eV.", "A label such as Ti1 counts that element's sites, in the structure's order.", "The formation energy is relative to α-Ga, ω-Ti (lower in r²SCAN than its usual form) and N₂ molecules."], "values": {"formation_energy_eV_per_atom": -1.384, "energy_above_hull_meV_per_atom": 49, "cohesive_energy_eV_per_atom": 5.96, "band_gap_eV": 0.0, "states_at_fermi_level_per_eV_per_atom": 0.51, "unenhanced_sommerfeld_coefficient_mJ_per_K2_per_mol_of_atoms": 1.2, "density_g_per_cm3": 5.2, "volume_Å3_per_atom": 12.49, "magnetic_order": "none", "dimensions_of_bonding": 3, "is_polar": false, "nearest_neighbours_Å": {"Ti–N": 2.03, "Ga–Ti": 2.87}, "neighbours": {"Ga": "8 Ti at 2.87 Å and 2 Ga at 3.02 Å", "Ti1": "3 N (1 at 2.03 and 2 at 2.09 Å) and 12 Ti (11 at 2.85 to 3.02 and 1 at 3.44 Å)", "Ti2": "3 N at 2.07 Å, 11 Ti (9 at 2.85 to 3.02 and 2 at 3.44 Å) and 2 Ga at 2.87 Å", "N": "6 Ti (1 at 2.03, 3 at 2.07 and 2 at 2.09 Å) [NTi₆ octahedron, angles 87 to 94°]"}, "lowest_mixture_of_other_formulas": [{"formula": "Ti2N", "space_group": "P4_2/mnm", "share_of_atoms": 0.404, "formation_energy_eV_per_atom": -1.458, "structure_is_from": "the Materials Project"}, {"formula": "Ti3GaN", "space_group": "Cmcm", "share_of_atoms": 0.385, "formation_energy_eV_per_atom": -1.175, "structure_is_from": "OQMD"}, {"formula": "Ti6N5", "space_group": "C2/m", "share_of_atoms": 0.211, "formation_energy_eV_per_atom": -1.854, "structure_is_from": "Alexandria"}], "energy_above_that_mixture_meV_per_atom": 49}, "structure": {"cell": {"a": 10.366, "c": 3.021}, "sites": [["Ga", "2a", 0, 0, 0], ["Ti", "8h", 0.0415, 0.3394, 0], ["Ti", "8h", 0.3161, 0.3537, 0], ["N", "8h", 0.1538, 0.6802, 0]], "relaxed_in": "r²SCAN", "before_relaxation": {"source": "a calculated one from the Alexandria database", "space_group": "C2/m", "cell": {"a": 14.709, "b": 3.038, "c": 10.382, "beta": 134.65}, "sites": [["Ga", "2a", 0, 0, 0], ["Ti", "4i", 0.0415, 0, 0.7045], ["Ti", "4i", 0.3147, 0, 0.9603], ["Ti", "4i", 0.3419, 0, 0.3834], ["Ti", "4i", 0.352, 0, 0.6685], ["N", "4i", 0.1532, 0, 0.4732], ["N", "4i", 0.3209, 0, 0.1668]]}}, "notes_on_the_results": {"notes": ["DFT reaches this structure both by itself and after a learned potential has taken the relaxation's first steps. No distortion of lower symmetry was looked for, except any that an order of spins or orbitals brings, so the crystal may be unstable against one.", "The crystal's relaxation began in space group C2/m with 13 atoms in the primitive cell, and ended within 0.03 Å of the higher symmetry of space group I4/m.", "Through its 3 N, Ti1 shares an edge with 1 Ti, and corners with 13 Ti (Ti–N–Ti 88 to 179°). Through its 3 N, Ti2 shares edges with 3 Ti, and corners with 9 Ti (Ti–N–Ti 89 to 179°). That count leaves out Ga.", "No other structure of this formula was found to lie lower.", "No lower state came from starting with parallel spins."]}, "run_times": {"relaxation_and_ground_state": ["The learned potential PET-MAD, first guess at the structure, which DFT may not use (13 atoms): 14 s on 4 vCPUs (Intel Xeon).", "r²SCAN single point, 5 runs (13 atoms): from 13 s (192 k-points, light settings) to 26 s (192 k-points, spin-polarised, light settings) on 4 vCPUs (Intel Xeon), summing to 93 s.", "r²SCAN relaxation (13 atoms, 240 k-points, 7 steps): 13 s on 16 vCPUs (Intel Xeon).", "r²SCAN relaxation, 2 runs (13 atoms): 9 s (96 k-points, 4 steps) and 2.6 min (240 k-points, 7 steps) on 4 vCPUs (AMD EPYC).", "r²SCAN relaxation (13 atoms, 625 k-points, 5 steps): 4 s on one H100 GPU.", "r²SCAN single point with band energies (13 atoms, 324 k-points, bands at 414 k-points): 80 s on 4 vCPUs (Intel Xeon Platinum 8488C).", "Together these used 27 vCPU-minutes and 4 s of an H100."]}}